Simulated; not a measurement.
{"formula": "WO3", "space_group": "Cmcm", "property": "quasiparticle band gap", "method": {"name": "G₀W₀ from r²SCAN, without phonons or spin–orbit coupling, but for the values that name the coupling", "program": "dft", "known_error": "In our tests on 47 oxides of early transition metals, G₀W₀ from r²SCAN was nearly always too wide: by 0.3 eV on average against ten band gaps, and by 1.2 against 37 edges of absorption. With Ti, V or Cr that is probably partly because our basis is incomplete."}, "notes": ["For the gap with spin–orbit coupling, each band edge is moved as the coupling moves it in r²SCAN.", "Excitons absorb light below this gap: by some tens of meV in a covalent semiconductor, by up to several tenths of an eV in an oxide, and by 1 to 4 eV where molecular ions or separate groups, such as NO₂⁻ or VO₄³⁻, hold them.", "The DFT code gives the quasiparticle levels, and our own scripts extrapolate them in plane waves and k-points and interpolate them onto a denser mesh of k-points.", "Coordinates of k are in the reciprocal axes of the conventional cell."], "values": {"band_gap_eV": 3.01, "gap_type": "indirect", "valence_top_at": "zone-boundary point k = (0, 1, 0)", "conduction_bottom_at": "Γ", "least_direct_gap_eV": 3.11, "least_direct_gap_at": "zone-boundary point k = (0.5, 0.5, 0)", "numerical_error_eV": 0.06, "quasiparticle_weight_at_valence_top": 0.73, "quasiparticle_weight_at_conduction_bottom": 0.79, "gap_between_the_same_states_in_r²SCAN_eV": 1.9, "gap_between_the_same_states_with_bare_exchange_eV": 11.3, "band_gap_with_spin_orbit_eV": 2.88, "least_direct_gap_with_spin_orbit_eV": 3.09}, "measured": ["Measured on WO3 (P21/c): band gap 2.8 eV (approximate).", "Measured on WO3 (monoclinic): band gap 2.6 eV (approximate value).", "Measured on WO3 (phase not stated): band gap 2.7 eV (indirect, approximate).", "Measured on WO3 (P21/c): smallest direct gap 3.5 eV (direct optical gap, photoelectrochemical)."], "structure": {"cell": {"a": 5.469, "b": 5.505, "c": 7.431}, "sites": [["W", "4c", 0, 0.0637, 0.25], ["O", "4a", 0, 0, 0], ["O", "8g", 0.2526, 0.7699, 0.25]], "relaxed_in": "r²SCAN", "starting_structure": "a calculated one from the Materials Project"}, "ground_state": {"method": "r²SCAN", "program": "dft", "energy_above_hull_meV_per_atom": 0, "band_gap_eV": 1.9, "band_gap_with_spin_orbit_eV": 1.76, "magnetic_order": "none"}, "notes_on_the_results": {"notes": ["On 64 k-points, with the screening and the empty bands cut off at 100 eV, G₀W₀'s gap is an unconverged 2.78 eV. Extrapolating the mesh, from 32 and 64 points, changes that by −0.01 eV. Extrapolating the basis, by runs with harder PAW files and cutoffs of up to 400 eV on a coarser mesh, and by a remainder that is fitted to higher cutoffs in small cells, changes it by +0.23 eV. The numerical error is about ±0.06 eV, mostly from the basis."]}, "run_times": {"this_property": ["G₀W₀@r²SCAN quasiparticle energies with their ground state, 5 runs (8 atoms): from 4 s (4 k-points, 286 bands, 100 eV screening cutoff) to 20 s (4 k-points, 1,111 bands, 260 eV screening cutoff) on 4 vCPUs (Intel Xeon), summing to 74 s.", "G₀W₀@r²SCAN quasiparticle energies with their ground state (8 atoms, 4 k-points, 2,078 bands, 400 eV screening cutoff): 46 s on 16 vCPUs (Intel Xeon).", "r²SCAN single point with band energies (8 atoms, 72 k-points, bands at 16 k-points): 4 s on 4 vCPUs (Intel Xeon).", "r²SCAN+SOC single point with band energies (8 atoms, 72 k-points, with a search for the band edges over many further k-points): 15 s on 16 vCPUs (Intel Xeon).", "Together these used 21 vCPU-minutes."]}}